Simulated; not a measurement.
{"formula": "K2Co3V2O8(OH)2", "space_group": "C2/m", "property": "magnetic ground state among collinear orders", "method": {"name": "r²SCAN+U (U = 2.3 eV on Co and 1 eV on V)", "program": "dft", "known_error": "On oxides and halides with a U in our tests, it told rightly whether a magnet has a net moment or is an antiferromagnet in 158 of 184, missed measured ordered moments by 0.3 μB on average, and gave an order to 10 of 11 that really have none. Its competing phases and elements may have used one too. Put on one zero, their energies agreed within 0.13 meV per atom in nine of ten, but about one magnetic run in fifty ended in another state."}, "notes": ["The moments are spins alone, and a site's is that within a sphere whose radius is about 0.4 of its atom's shortest bond.", "A label such as Co1 counts that element's sites, in the structure's order.", "In our tests on oxides, the gap in r²SCAN with a U missed measured ones by 0.5 eV on average, and was about as often too wide as too narrow."], "caution": "Some of these results are doubtful; see the notes after them.", "values": {"magnetic_order": "antiferromagnetic", "kind_of_order_is_decided_in_this_method": true, "net_moment_μB_per_formula_unit": 0.0, "site_moments_μB": {"Co1": [2.59, -2.59], "Co2": [2.59, -2.59]}, "list_of_orders": [{"order": "the ground state's order (spins opposed in all of the Co2–Co2 pairs at 2.85 Å, all of the Co1–Co2 pairs at 3.05 Å and half at 7.47 Å)", "energy_meV_per_magnetic_atom": -6.4}, {"order": "spins opposed in none of the Co2–Co2 pairs at 2.85 Å, all of the Co1–Co2 pairs at 3.05 Å and all at 7.47 Å", "energy_meV_per_magnetic_atom": -3.9}, {"order": "spins opposed in all of the Co2–Co2 pairs at 2.85 Å, half of the Co1–Co2 pairs at 3.05 Å and half at 7.47 Å", "energy_meV_per_magnetic_atom": -3.9}, {"order": "parallel spins", "energy_meV_per_magnetic_atom": 0}]}, "structure": {"cell": {"a": 15.1, "b": 5.97, "c": 5.25, "beta": 104.72}, "sites": [["K", "4i", 0.2352, 0, 0.2949], ["Co", "2a", 0, 0, 0], ["Co", "4h", 0, 0.261, 0.5], ["V", "4i", 0.3818, 0, 0.9112], ["O", "4i", 0.0704, 0, 0.7158], ["O", "4i", 0.2665, 0, 0.8213], ["O", "4i", 0.4174, 0, 0.2534], ["O", "8j", 0.0823, 0.2613, 0.2222], ["H", "4i", 0.1369, 0, 0.7523]], "relaxed_in": "r²SCAN+U (U = 2.3 eV on Co and 1 eV on V)", "starting_structure": "a calculated one from the Open Quantum Materials Database"}, "ground_state": {"method": "r²SCAN+U", "program": "dft", "energy_above_hull_meV_per_atom": 0}, "notes_on_the_results": {"notes": ["By their coarse meshes of k-points, the list's energies can be several meV off.", "Spins are opposed in all of the Co2–Co2 pairs at 2.85 Å and in all of the Co1–Co2 pairs at 3.05 Å. The spins form alternating (110) layers, 1.4 to 2.6 Å apart.", "This is the lowest state found from 13 collinear starts. The list's distances and energies, per Co, are from rougher runs with fewer k-points, on the structure relaxed from parallel spins. With the full k-points, and relaxed only where that promised a gain, this state lies 6.4 meV per Co below parallel spins. Relaxing this order promised next to no gain, so its structure is the one to which the parallel start relaxed. The list leaves out further states, from −3.9 up.", "The electrons with a U may settle in several states, and this is the lowest that a search found in this cell. The orbitals with a U have less symmetry than the starting structure, and the atoms were free to follow."]}}